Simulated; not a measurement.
{"formula": "Ca4P2O", "space_group": "I4/mmm", "property": "thermal expansion", "method": {"name": "the quasi-harmonic approximation to first order (Grüneisen's relation), by finite displacements in r²SCAN", "program": "The DFT code for the forces and stresses, with our own scripts for the phonons and their sums", "known_error": "In our test of r²SCAN on 31 insulators without moments, mostly simple and all bonded in three dimensions, the mean coefficient near 300 K was typically 9% from the measured one, and nine in ten were within 20%, while the seven whose axes were compared, all uniaxial, were typically 1 × 10⁻⁶/K off along an axis and 4 at worst, which a crystal that expands more may exceed."}, "notes": ["The phonons are frozen waves at 3 special wavevectors, in supercells of up to 28 atoms, with the crystal pulled and pushed by up to 0.8%.", "The modes and the stiffness are kept as at 0 K, so above 300 K a real crystal's coefficient usually rises further than these do.", "The full quasi-harmonic approximation, which lets the crystal soften as it swells, tends to overshoot in insulators. Here the full approximation takes each frequency as a straight line in the strain. In our test on seven cubic crystals, a fifth to a third of its rise over the first-order value came from that simplification.", "The listed modes are at the volume of 0 K, and their Grüneisen parameters are for pressure from all sides. A single mode's is less sure than a group's, above all at a low frequency.", "Left out are defects, melting and other changes of phase, and any anharmonicity beyond the modes' shift with strain.", "A mean coefficient is over the directions, and at one temperature unless a range is named. The bulk moduli are Reuss's bound. Those at 0 and 300 K are the static lattice's at those temperatures' volumes, so they have only the softening that comes from swelling. The modes are grouped by frequency, and their Grüneisen parameters are weighted by heat capacity. Those, the thermal pressures and any compliances are at the volume of 0 K with zero-point motion, and the mean coefficient is the thermal pressure over three times the modulus there.", "Wavevectors q are in the reciprocal axes of the conventional cell.", "The remaining notes are on the crystal's structure and ground state.", "The gap in r²SCAN is typically 20 to 30% too narrow, by our tests."], "caution": "Some of these results are doubtful; see the notes after them.", "values": {"mean_linear_expansion_at_300_K_1e-6_per_K": 15.4, "expansion_by_axis_at_300_K_1e-6_per_K": {"a": 11.4, "b": 11.4, "c": 24}, "thermal_pressure_by_axis_at_300_K_MPa_per_K": {"a": 2.6, "b": 2.6, "c": 3.7}, "compliances_at_0_K_per_TPa": {"S11 + S12": 6.57, "S13": -1.62, "S33": 8.64}, "mean_linear_expansion_by_temperature_1e-6_per_K": {"100 K": 10.3, "200 K": 14.2, "300 K": 15.4, "400 K": 16.0, "500 K": 16.3, "700 K": 16.5, "1000 K": null, "1300 K": null}, "mean_linear_expansion_from_300_to_1000_K_1e-6_per_K": null, "fully_quasi_harmonic_expansion_at_300_K_1e-6_per_K": 17.2, "mean_gruneisen_parameter_at_300_K": 1.76, "mean_frequency_by_third_of_the_modes_cm-1": {"lowest": 106, "middle": 190, "highest": 339}, "gruneisen_parameter_by_third_of_the_modes": {"lowest": 2.5, "middle": 1.4, "highest": 1.2}, "part_of_mean_expansion_by_third_of_the_modes_1e-6_per_K": {"lowest": 8.1, "middle": 4.3, "highest": 3.1}, "thermal_pressure_at_300_K_MPa_per_K": 3.0, "zero_point_swelling_percent_of_volume": 0.67, "volume_at_300_K_Å3_per_atom": 21.98, "density_at_300_K_g_per_cm3": 2.57, "static_bulk_modulus_GPa": 67, "bulk_modulus_at_0_K_GPa": 65, "bulk_modulus_at_300_K_GPa": 63, "heat_capacity_at_constant_pressure_at_300_K_J_per_K_mol_atoms": 23.1, "specific_heat_at_300_K_J_per_g_K": 0.678, "calculated_wavevectors": [{"at": "q = (1/4, 0, 1/4)", "percent_of_zone": 25.0, "modes_as_cm-1_and_gruneisen_parameter": [[68, 1.6], [76, 0.8], [99, 5.4], [104, 2.7], [120, 1.5], [125, 1.4], [125, 2.2], [143, 1.4], [160, 1.3], [160, 1.7], [180, 1.83], [200, 1.71], [204, 1.39], [231, 1.73], [248, 0.22], [259, 1.18], [276, 1.37], [301, 0.66], [308, 0.87], [458, 1.94], [508, 1.48]]}, {"at": "q = (1/4, 0, 3/4)", "percent_of_zone": 25.0, "modes_as_cm-1_and_gruneisen_parameter": [[73, 2.3], [88, 1.1], [92, 5.5], [110, 1.2], [114, 2.3], [125, 2.3], [141, 1.3], [146, 1.5], [154, 2.1], [163, 1.1], [183, 1.73], [196, 1.31], [211, 1.51], [217, 2.11], [236, 0.81], [249, 0.23], [292, 1.43], [306, 0.9], [313, 0.73], [458, 1.94], [498, 1.54]]}, {"at": "q = (1/2, 1/4, 1/4)", "percent_of_zone": 50.0, "modes_as_cm-1_and_gruneisen_parameter": [[64, 4.5], [80, 3.5], [101, 2.2], [111, 2.0], [120, 3.7], [133, 2.5], [157, 0.8], [168, 1.7], [177, 1.92], [184, 1.26], [194, 1.25], [203, 1.18], [221, 1.39], [225, 0.69], [252, 1.67], [256, 1.27], [260, 0.97], [273, 1.34], [363, 1.18], [487, 1.64], [502, 1.38]]}]}, "structure": {"cell": {"a": 4.486, "c": 15.042}, "sites": [["Ca", "4c", 0, 0.5, 0], ["Ca", "4e", 0, 0, 0.1732], ["P", "4e", 0, 0, 0.3638], ["O", "2a", 0, 0, 0]], "relaxed_in": "r²SCAN", "starting_structure": "a calculated one from the Materials Project"}, "ground_state": {"method": "r²SCAN", "program": "dft", "energy_above_hull_meV_per_atom": 0, "magnetic_order": "none"}, "notes_on_the_results": {"notes": ["As a check, another set that samples the zone more coarsely (3 special wavevectors, in supercells of up to 28 atoms) gives a mean coefficient of 15.5 × 10⁻⁶/K and a mean Grüneisen parameter of 1.77, both at 300 K. Along an axis the two sets' coefficients differ by up to 0.2 × 10⁻⁶/K. Both sets were chosen by the learned potentials PET-OMAD and PET-MAD, which give 16.6 and 14.7 × 10⁻⁶/K for the mean coefficient at 300 K, on structures that the potentials relaxed and DFT didn't.", "By 1000 K its length along an axis has changed by over 1.7%, beyond which this first-order theory isn't trusted. At face value, and if the crystal stays solid, its mean coefficients in 10⁻⁶/K are 16.7 at 1000 K, 16.7 at 1300 K and an average of 16.4 from 300 to 1000 K, none of which is counted as a result.", "In the coarser set of wavevectors, the Grüneisen parameters of the groups of modes differ by up to 0.05, and their mean frequencies by up to 3%.", "No mode at these wavevectors has a negative Grüneisen parameter.", "In DFT the crystal has no imaginary mode at the wavevectors that were calculated for these numbers, near the volume that zero-point motion gives it. It is stable throughout the zone in the learned potentials PET-OMAD and PET-MAD, on structures that the potentials relaxed and DFT didn't.", "A separate calculation of its harmonic spectrum, by frozen waves, found no imaginary mode at its own wavevectors."]}, "run_times": {"this_property": ["The learned potential PET-OMAD, relaxation, and quasi-harmonic phonons in supercells (7-atom unit cell): 1.7 min on 4 vCPUs (AMD EPYC).", "The learned potential PET-MAD, relaxation, and quasi-harmonic phonons in supercells (7-atom unit cell): 2.5 min on 4 vCPUs (AMD EPYC).", "The learned potential PET-OMat, relaxation, and quasi-harmonic phonons in supercells (7-atom unit cell): 1.7 min on 4 vCPUs (AMD EPYC).", "r²SCAN single point, 14 runs (7 atoms, 147 k-points): 6 to 8 s each on 4 vCPUs (AMD EPYC), summing to 1.7 min.", "r²SCAN single point, 140 runs (28 atoms): from 15 s (36 k-points) to 29 s (40 k-points) on 16 vCPUs (AMD EPYC), summing to 49 min.", "Together these used 14 vCPU-hours."]}}